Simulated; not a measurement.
{"formula": "CaRuF6", "space_group": "R-3", "property": "infrared spectrum", "method": {"name": "r²SCAN, from the harmonic vibrations at Γ and the Born charges, with those charges from Berry phases, and with the electronic permittivity in HSE06", "program": "dft", "known_error": "In our tests of r²SCAN on 200 measured infrared and Raman lines of 41 crystals, half of the frequencies were within 1.6% and nine in ten within 7%, soft ones worst, but no intensity was compared with a measurement; none of those tests was on a magnet."}, "notes": ["In our tests HSE06's electronic permittivity was 5% below the measured one in MnO, and 7 to 25% below PBEsol+U's in four oxides.", "By symmetry, the optical modes are 3Ag + 3Eg, seen in Raman spectra alone; and 4Au + 4Eu, seen in infrared spectra alone.", "Only a few kinds of bond are examined in naming a mode's motion, so it may also stretch others.", "The magnetic order has less symmetry than the atoms, and the modes are averaged over its domains, so any splitting that it causes is left out.", "The lines are at their harmonic, transverse frequencies. Stability away from Γ wasn't calculated. Intensities are areas, averaged over directions and for a mole of the formula as it's written. A relative one has the largest as 100, and is null where symmetry forbids the line. Brackets give the direction of the field that is absorbed. Only the main shares of the kinetic energy are given.", "The remaining notes are on the crystal's structure and ground state.", "r²SCAN can choose the wrong magnetic order, or give one to a crystal that really has none."], "caution": "The crystal's structure or ground state is in some doubt; see the notes after the results.", "structure": {"cell": {"a": 5.289, "c": 14.831}, "sites": [["Ca", "3a", 0, 0, 0], ["Ru", "3b", 0, 0, 0.5], ["F", "18f", 0.0332, 0.3813, 0.2434]], "relaxed_in": "r²SCAN", "starting_structure": "a calculated one, made by putting other elements into a structure from the Materials Project or the Crystallography Open Database and relaxing it with the learned potential PET-OMat"}, "values": {"infrared_active_lines": 8, "strongest_line_cm-1": 549, "its_intensity_km_per_mol": 1234, "total_intensity_km_per_mol": 2626, "highest_polar_longitudinal_frequency_cm-1": 677, "lines": [{"frequency_cm-1": 100, "symmetry": "Eg", "relative_intensity": null, "raman_active": true, "kinetic_energy": "F 100%", "motion": "turns RuF₆ groups"}, {"frequency_cm-1": 169, "symmetry": "Ag", "relative_intensity": null, "raman_active": true, "kinetic_energy": "F 100%", "motion": "turns RuF₆ groups"}, {"frequency_cm-1": 172, "symmetry": "Eu (⊥ c)", "relative_intensity": 11, "raman_active": false, "kinetic_energy": "F 71%, Ca 28%", "motion": "bends RuF₆ groups"}, {"frequency_cm-1": 182, "symmetry": "Au (∥ c)", "relative_intensity": 8, "raman_active": false, "kinetic_energy": "F 58%, Ca 41%"}, {"frequency_cm-1": 216, "symmetry": "Eu (⊥ c)", "relative_intensity": 8, "raman_active": false, "kinetic_energy": "F 52%, Ca 33%", "motion": "bends RuF₆ groups"}, {"frequency_cm-1": 236, "symmetry": "Ag", "relative_intensity": null, "raman_active": true, "kinetic_energy": "F 100%", "motion": "bends RuF₆ groups"}, {"frequency_cm-1": 239, "symmetry": "Eg", "relative_intensity": null, "raman_active": true, "kinetic_energy": "F 100%", "motion": "bends RuF₆ groups"}, {"frequency_cm-1": 253, "symmetry": "Au (∥ c)", "relative_intensity": 5, "raman_active": false, "kinetic_energy": "F 83%, Ru 16%", "motion": "bends RuF₆ groups"}, {"frequency_cm-1": 312, "symmetry": "Au (∥ c)", "relative_intensity": 11, "raman_active": false, "kinetic_energy": "F 45%, Ca 41%"}, {"frequency_cm-1": 320, "symmetry": "Eu (⊥ c)", "relative_intensity": 16, "raman_active": false, "kinetic_energy": "F 61%, Ca 23%, Ru 16%", "motion": "bends RuF₆ groups"}, {"frequency_cm-1": 439, "symmetry": "Eg", "relative_intensity": null, "raman_active": true, "kinetic_energy": "F 100%", "motion": "stretches Ru–F antisymmetrically"}, {"frequency_cm-1": 549, "symmetry": "Eu (⊥ c)", "relative_intensity": 100, "raman_active": false, "kinetic_energy": "F 71%, Ru 29%", "motion": "stretches Ru–F antisymmetrically"}, {"frequency_cm-1": 566, "symmetry": "Au (∥ c)", "relative_intensity": 53, "raman_active": false, "kinetic_energy": "F 69%, Ru 31%", "motion": "stretches Ru–F antisymmetrically"}, {"frequency_cm-1": 625, "symmetry": "Ag", "relative_intensity": null, "raman_active": true, "kinetic_energy": "F 100%", "motion": "stretches Ru–F symmetrically"}]}, "ground_state": {"method": "r²SCAN", "program": "dft", "energy_above_hull_meV_per_atom": 0, "magnetic_order": "ferromagnetic", "kind_of_order_is_decided_in_this_method": false}, "notes_on_the_results": {"notes": ["The Born charges, as means over directions and each element's atoms, are 2.72 for Ca, 3.81 for Ru and −1.09 for F. A line's dipole needn't follow from the mean Born charges, since their principal values run from −2.19 to −0.50 for F.", "The remaining notes are on the crystal's structure and ground state.", "The magnetic order is undecided, since the lowest states are too close to rank with confidence.", "A distortion to a lower symmetry strains the crystal by up to 0.8% and shifts atoms by up to 0.03 Å, which is averaged out in the structure that is given.", "Without a U, the gap in r²SCAN of a compound with moments on an open d shell can be several times too narrow.", "The ground state leaves out spin–orbit coupling, which is strong on Ru, and can change or remove the moments, and with them the order and any gap."]}, "run_times": {"this_property": ["r²SCAN finite-difference Γ-point phonons with their ground state (8 atoms, 7×7×7 k-mesh, spin-polarised): 12 min on 16 vCPUs (Intel Xeon).", "r²SCAN single point with Berry-phase polarisation, 25 runs (8 atoms, 7×7×7 k-mesh, spin-polarised): 13 to 89 s each on 16 vCPUs, summing to 13 min.", "HSE06 single point (8 atoms, 4×4×4 k-mesh, spin-polarised): 40 s on 16 vCPUs (Intel Xeon).", "HSE06 DFPT permittivity and Born charges with their ground state (8 atoms, 4×4×4 k-mesh, further k-points of its own for the field's response, spin-polarised): 8.4 min on 16 vCPUs (Intel Xeon).", "Together these used 9.2 vCPU-hours."]}}